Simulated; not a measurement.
{"formula": "Na4Ag3PbF12", "space_group": "Im-3", "property": "magnetic ground state among collinear orders", "method": {"name": "r²SCAN", "program": "dft", "known_error": "On insulators without a U in our tests, it told rightly whether a magnet has a net moment or is an antiferromagnet in 124 of 135, missed measured ordered moments by 0.4 μB on average, and gave an order to 9 of 22 that really have none. Its competing phases and elements may have used any of our builds. Put on one zero, their energies agreed within 0.13 meV per atom in nine of ten, but about one magnetic run in fifty ended in another state."}, "notes": ["The moments are spins alone, and a site's is that within a sphere whose radius is about 0.4 of its atom's shortest bond.", "The values with spin–orbit coupling rest on a further run, with no atom moved and the spins started along c. All the others leave it out."], "caution": "Some of these results are doubtful; see the notes after them.", "structure": {"cell": {"a": 8.169}, "sites": [["Na", "8c", 0.25, 0.25, 0.25], ["Ag", "6b", 0, 0.5, 0.5], ["Pb", "2a", 0, 0, 0], ["F", "24g", 0, 0.1641, 0.3036]], "relaxed_in": "r²SCAN", "starting_structure": "a calculated one from the Alexandria database"}, "values": {"magnetic_order": "ferromagnetic", "kind_of_order_is_decided_in_this_method": false, "net_moment_μB_per_formula_unit": 3.0, "magnetisation_T": 0.13, "site_moments_μB": {"Ag": 0.56, "F": 0.11}, "with_spin_orbit": {"sizes_of_spin_moments_μB": {"Ag": 0.56}, "net_spin_moment_μB_per_formula_unit": 2.98}, "without_it_on_the_same_k_points": {"sizes_of_spin_moments_μB": {"Ag": 0.56}, "net_spin_moment_μB_per_formula_unit": 3.0}, "list_of_orders": [{"order": "spins opposed in all of the Ag–Ag pairs at 4.08 Å", "energy_meV_per_magnetic_atom": 0.0}, {"order": "parallel spins", "energy_meV_per_magnetic_atom": 0}, {"order": "spins opposed in 2/3 of the Ag–Ag pairs at 4.08 Å", "energy_meV_per_magnetic_atom": 1.0}, {"order": "spins opposed in 1/3 of the Ag–Ag pairs at 4.08 Å", "energy_meV_per_magnetic_atom": 1.0}]}, "ground_state": {"method": "r²SCAN", "program": "dft", "energy_above_hull_meV_per_atom": 26}, "notes_on_the_results": {"notes": ["By their coarse meshes of k-points, the list's energies can be several meV off.", "The magnetic order is undecided, since the lowest states are too close to rank with confidence. One of them has opposed spins and no net moment, and the values are for another.", "This is the lowest state found from five collinear starts. The list's distances and energies, per Ag, are from rougher runs with fewer k-points, on the structure relaxed from parallel spins. With the full k-points, and relaxed only where that promised a gain, the best other state lies within 0.1 meV per Ag of it. The list leaves out the state without moments, which lies at +335.", "Without a U, the gap in r²SCAN of a compound with moments on an open d shell can be several times too narrow."]}}